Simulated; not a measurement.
{"formula": "Zr3BP", "space_group": "Cmcm", "property": "electric field gradients and quadrupole couplings", "method": {"name": "r²SCAN", "program": "dft", "known_error": "In our tests on 74 crystals, 83 quadrupole couplings of various elements lay typically 10% from the measured ones, and within 25% four times in five, though small ones can be far off."}, "notes": ["The gradients are for atoms at rest. Vzz is the tensor's principal value of largest size. A coupling is the size of eQVzz/h, for the isotope's tabulated quadrupole moment Q (Stone, IAEA, INDC(NDS)-0833, 2021). A site's number counts its element's sites in the structure's order."], "caution": "Some of these results are doubtful; see the notes after them.", "structure": {"cell": {"a": 3.576, "b": 10.935, "c": 8.941}, "sites": [["Zr", "4c", 0, 0.0661, 0.25], ["Zr", "8f", 0, 0.3624, 0.0562], ["B", "4a", 0, 0, 0], ["P", "4c", 0, 0.7502, 0.25]], "relaxed_in": "r²SCAN", "starting_structure": "a calculated one from the Open Quantum Materials Database"}, "values": {"sites": {"Zr1": {"Vzz_1e21_V_per_m2": -13.2, "asymmetry": 0.74, "isotope": "91Zr", "quadrupole_coupling_size_MHz": 56.1, "highest_NQR_line_MHz": 15.5}, "Zr2": {"Vzz_1e21_V_per_m2": 7.53, "asymmetry": 0.01, "isotope": "91Zr", "quadrupole_coupling_size_MHz": 32.0, "highest_NQR_line_MHz": 9.61}, "B": {"Vzz_1e21_V_per_m2": 0.36, "asymmetry": 0.39, "Vzz_axis": "at 57° to its shortest bond (to Zr)", "isotope": "11B", "quadrupole_coupling_size_MHz": 0.358, "highest_NQR_line_MHz": 0.183}, "P": {"Vzz_1e21_V_per_m2": -2.73, "asymmetry": 0.29}}}, "ground_state": {"method": "r²SCAN", "program": "dft", "energy_above_hull_meV_per_atom": 68, "magnetic_order": "none"}, "notes_on_the_results": {"notes": ["By Löwdin's projections, B's p orbital along the axis of Vzz holds 0.91 electrons, and the two across it 0.93 each on average. These counts move charge from anions to cations, so they compare only between sites with like neighbours, and to about 0.03 electron. In our tests an imbalance of under 0.2 electron followed the gradient poorly.", "At Zr1, Zr2 and P, a coarser mesh of k-points may change the gradient by up to a quarter, or by 0.04 × 10²¹ V/m² where it is small."]}, "run_times": {"this_property": ["r²SCAN single point with electric field gradients, 2 runs (10 atoms): 9 s (2,304 k-points) and 15 s (1,080 k-points) on 16 vCPUs.", "r²SCAN single point (10 atoms, 576 k-points): 61 s on 4 vCPUs (Intel Xeon).", "Together these used 10 vCPU-minutes."]}}